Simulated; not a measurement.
{"formula": "SrPdTeO6", "space_group": "P312", "property": "band gap under pressure", "method": {"name": "r²SCAN, from cells of slightly less and more volume with the shape and atoms relaxed, at 0 K", "program": "dft", "known_error": "In our tests of r²SCAN on nine mostly stiff crystals without moments, the gap's dE/d ln V was on average 1.0 eV from the measured one and its dE/dP 7 meV per GPa, though a soft crystal's error per GPa can be many times that."}, "notes": ["The slopes leave out spin–orbit coupling, which can change them.", "The remaining notes are on the crystal's structure and ground state.", "In our tests on compounds of Rh, Ir, Pd, Pt or Au with oxygen or a halogen, the gap in r²SCAN was typically 30 to 50% narrower than HSE06's, which may itself be too wide."], "values": {"gap_slope_with_pressure_meV_per_GPa": 19.0, "gap_slope_with_log_volume_eV": -1.86, "least_direct_gap_slope_with_log_volume_eV": -2.05, "hydrostatic_bulk_modulus_GPa": 97.7}, "structure": {"cell": {"a": 5.193, "c": 5.425}, "sites": [["Sr", "1a", 0, 0, 0], ["Pd", "1d", "1/3", "2/3", 0.5], ["Te", "1f", "2/3", "1/3", 0.5], ["O", "6l", 0.3756, 0.0094, 0.7004]], "relaxed_in": "r²SCAN", "starting_structure": "a calculated one, made by putting other elements into a structure from the Materials Project or the Crystallography Open Database and relaxing it with the learned potential PET-OMat"}, "ground_state": {"method": "r²SCAN", "program": "dft", "energy_above_hull_meV_per_atom": 0, "band_gap_eV": 2.11, "band_gap_with_spin_orbit_eV": 2.06, "magnetic_order": "none"}, "notes_on_the_results": {"notes": ["With 2% less and more volume (steps of 0.02 in ln V), and the shape and atoms relaxed, the pressure changes by +2.05 and −1.86 GPa, which is a bulk modulus of 97.7 GPa. Each 1% of volume changes a by 0.18% and c by 0.64%.", "The r²SCAN gap changes by +37 meV when squeezed and by −37 meV when stretched, so dE/d ln V is −1.86 eV and dE/dP is 19.0 meV per GPa.", "The least direct gap changes by +41 meV when squeezed and by −41 meV when stretched, so its dE/d ln V is −2.05 eV and its dE/dP is 21.0 meV per GPa."]}, "run_times": {"this_property": ["r²SCAN relaxation in a fixed cell, 5 runs (9 atoms, 7×7×7 k-mesh): from 5 s (1 step) to 12 s (4 steps) on 16 vCPUs (AMD EPYC), summing to 43 s.", "r²SCAN single point with band energies, 3 runs (9 atoms, 81 k-points, bands at 43 k-points): 11 to 12 s each on 4 vCPUs (AMD EPYC), summing to 35 s.", "Together these used 14 vCPU-minutes."]}}